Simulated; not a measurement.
{"formula": "Zr2Co", "space_group": "I4/mcm", "property": "Bader charges", "method": {"name": "r²SCAN, with Bader's analysis of the density", "program": "our DFT code", "known_error": "In our tests on over 100 crystals, our DFT code's and VASP's mean charges of an element differed by 0.01 e in the median, and by about 0.3 e at most, in perchlorates, where our DFT code's match a calculation with all the electrons."}, "notes": ["A Bader charge is not an oxidation state: in a salt it's usually smaller, and in an alloy it also counts how the atoms share the space.", "Our own script averages the atoms' charges, and gives any maximum of the density on a bond between two like atoms of a non-metal or metalloid to those atoms.", "Electrons between the atoms, as in an electride, count as an atom's unless the density has a maximum there.", "The remaining notes are on the crystal's structure and ground state.", "r²SCAN puts the magnetic metals Cr, Fe and Co too low in energy beside many of their compounds, so one that has been made can seem unstable, most of all where that element is among its competing phases.", "r²SCAN can give a metal moments that are too large, or that the real one lacks, and can choose the wrong order."], "caution": "The crystal's structure or ground state is in some doubt; see the notes after the results.", "structure": {"cell": {"a": 6.318, "c": 5.598}, "sites": [["Zr", "8h", 0.1752, 0.6752, 0], ["Co", "4a", 0, 0, 0.25]], "relaxed_in": "r²SCAN", "starting_structure": "a measured one from the Crystallography Open Database"}, "values": {"mean_charges_e": {"Zr": 0.89, "Co": -1.78}, "mean_basin_volumes_Å3": {"Zr": 18.0, "Co": 19.9}}, "ground_state": {"method": "r²SCAN", "program": "our DFT code", "energy_above_hull_meV_per_atom": 46, "magnetic_order": "antiferromagnetic"}, "notes_on_the_results": {"notes": ["The remaining notes are on the crystal's structure and ground state.", "Learned potentials relaxed some other structures of this formula and put them higher, and DFT didn't calculate them, so one may still be lower.", "In its magnetic order, a distortion strains the crystal by up to 0.2%, which is averaged out in the structure that is given."]}, "run_times": {"this_property": ["Our DFT code, r²SCAN single point with Bader charges (12 atoms, 384 k-points, spin-polarised): 29 s on 16 vCPUs (AMD EPYC)."]}}